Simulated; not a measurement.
{"formula": "MgV4O10", "space_group": "Amm2", "property": "lattice thermal conductivity", "of": {"temperature_K": 600}, "method": {"name": "the phonons' Boltzmann equation with three-phonon, four-phonon and isotope scattering but none by spins, and wave-like tunnelling between branches, on forces from r²SCAN+U", "program": "The DFT code, phono3py 4.13 and FourPhonon 1.3, with our own scripts for the force constants", "known_error": "In our tests near 300 K, some in PBEsol, crystals that were too anharmonic for this method or had imaginary modes came out at 0.3 to 4 times the measured value."}, "notes": ["The crystal is taken as perfectly ordered, and any mixing of its elements on one kind of site, as in a solid solution, would usually lower the conductivity, and greatly if their masses differ widely.", "An element's sites are numbered in the order in which the structure lists them.", "Wavevectors q are in the reciprocal axes of the conventional cell.", "The remaining notes are on the crystal's structure and ground state.", "r²SCAN+U can choose the wrong magnetic order, or give one to a crystal that really has none.", "A U can give moments to a compound with one d electron that really has none, as it does the metal SrVO₃, and VO₂, whose ions really pair."], "caution": "Some of these results are doubtful; see the notes after them.", "structure": {"cell": {"a": 11.167, "b": 3.605, "c": 10.057}, "sites": [["Mg", "2a", 0, 0, 0], ["V", "4c", 0.1509, 0, 0.3076], ["V", "4c", 0.3514, 0, 0.9044], ["O", "2a", 0, 0, 0.4083], ["O", "2b", 0.5, 0, 0.8393], ["O", "4c", 0.1218, 0, 0.1491], ["O", "4c", 0.1735, 0, 0.8719], ["O", "4c", 0.3201, 0, 0.3559], ["O", "4c", 0.3669, 0, 0.0589]], "relaxed_in": "r²SCAN+U (U = 1 eV on V)", "starting_structure": "a calculated one from the Alexandria database"}, "values": {"conductivity_W_per_m_K": null}, "ground_state": {"method": "r²SCAN+U", "program": "dft", "energy_above_hull_meV_per_atom": 67, "magnetic_order": "antiferromagnetic"}, "notes_on_the_results": {"notes": ["Those differ slightly, which adds to the error of any difference between the runs, and can by itself fail a check.", "The conductivity isn't settled, since at 600 K the calculated widths of its phonons are on average 9.3% of their frequencies, and we trust this perturbation theory only up to 8%. Without four-phonon scattering, whose calculated rates are unsure once they are so high, the mean width would be 5.2%. The fitted force constants give no imaginary phonon.", "The solution itself came to 1.83 W/(m K), as a mean over directions. That and the figures below may be far off, and count as no values. In our tests, crystals that were too anharmonic mostly came out at 0.4 to 0.9 times their measured conductivities, but CuI at 4 times. The force constants were fitted to the forces in 48 randomly displaced supercells, with Born charges found by perturbation theory with PBEsol+U, on the crystal as relaxed in that, with a U of 2.4 eV on V.", "By direction, the solution came to 1.87 W/(m K) along a, 2.38 along b and 1.23 along c.", "The forces are those of the antiferromagnetic state that was calculated, at 0 K. Its spins or orbitals then have less symmetry than the crystal, so the fit averages the force constants over their domains, and misses the harmonic forces by 0.7%. Heat that the spins carry is left out, and so is their scattering of phonons. That scattering would lower the lattice's part, above all where the spins are disordered. In our test at 300 K, MnF₂, MnO and MnTe, and NiO and Fe₂O₃ with a U, came out at 0.7 to 1.4 times their measured conductivities, but Cr₂O₃ at 3.4 times.", "The heat capacity is 2.77 MJ/(m³ K). In displacements as large as classical thermal motion's, the cubic forces are 23% of the harmonic ones. The strongest bonds set that figure, which says little of a loosely held atom. Over all the modes, most of which carry little heat, the phonons' widths are on average 9.3% of their frequencies, and would be 5.2% without four-phonon scattering. Four-phonon collisions make 35% of the scattering of those that carry the heat.", "Half of the heat is carried by phonons below 77 cm⁻¹, and nine tenths below 587, in a spectrum that reaches 1113 and whose widest gap runs from 878 to 958. Half is carried by free paths of over 2.4 nm, in modes that hold 1.8% of the heat capacity. Half is carried by phonons that are faster than 3.1 km/s, and half by those that live longer than 0.94 ps. These medians follow whichever modes still carry the heat, so more scattering can raise them.", "By frequency, in steps of 100 cm⁻¹ from zero, the shares of the heat are 57, 11, 6, 7, 5, 4 and 6%, with 4% above 700. By branch, counted from the lowest at each wavevector, the first 6 carry 17, 19, 13, 5, 5 and 1%, and the other 39 together 38%.", "These are the 8 modes with the largest shares of the heat on this mesh of 650 wavevectors, each with its number of equivalent wavevectors, its frequency, speed and lifetime, and their joint share: branch 2 at q = (1/5, 0, 0), ×2, 25 cm⁻¹, 3.9 km/s, 26 ps, 3.7%; branch 1 at q = (1/5, 0, 1/5), ×4, 25 cm⁻¹, 3.9 km/s, 11 ps, 2.9%; branch 2 at q = (1/5, 0, 1/5), ×4, 31 cm⁻¹, 3.6 km/s, 11 ps, 2.5%; branch 3 at q = (1/5, 0, 0), ×2, 43 cm⁻¹, 6.7 km/s, 5.8 ps, 2.4%; branch 3 at q = (1/5, 0, 1/5), ×4, 47 cm⁻¹, 5.9 km/s, 3.8 ps, 2.3%; branch 3 at q = (0, 0, 1/5), ×2, 32 cm⁻¹, 4.5 km/s, 9.3 ps, 2.0%; branch 3 at q = (0, 1/13, 1/5), ×4, 56 cm⁻¹, 6.6 km/s, 2.1 ps, 1.7%; branch 1 at q = (1/5, 1/13, 1/5), ×8, 32 cm⁻¹, 3.1 km/s, 4.4 ps, 1.4%. The modes nearest Γ also stand for the longer waves that the mesh misses, so their shares, and those of the lowest frequencies, depend on the mesh. The four-phonon rates are sampled at random, so the lifetime and share of a mode that is scattered mostly that way can be far off.", "It would be 46% higher without four-phonon scattering, the same with one isotope of each element, and the same by relaxation times, which treat every collision as resisting the flow. Tunnelling between modes gives 39% of it, or 0.71 W/(m K), which is left out of the shares of the heat above. Our own correction for the longest sound waves, which phono3py's mesh samples poorly, gives 6% of the conductivity. In grains of 100 nm, whose walls scatter every phonon, it is 1.70 W/(m K), or 93% as much. That includes 0.71 W/(m K) of tunnelling, which was calculated again with the walls' scattering added to the modes' widths. Of the heat in those grains, tunnelling aside, half is carried below 93 cm⁻¹ and nine tenths below 611, and the lowest three branches carry 44%. With tunnelling, the conductivity within such a grain is 1.68 W/(m K) along a, 2.30 along b and 1.13 along c. Tunnelling isn't calculated again for the mean values without four-phonon scattering and with one isotope of each element, but is held at 0.71 W/(m K).", "By the fitted force constants, the lowest optical mode at Γ is 75 cm⁻¹, moving the atoms mostly along c, with 50% of its kinetic energy on V (38% on V2 and 11% on V1) and 48% on O (20% on O5 and 14% on O6); and the lowest mode of the waves that double the cell, at q = (1/2, 0, 0), is 25 cm⁻¹, moving the atoms mostly along c, with 50% of its kinetic energy on V (35% on V1 and 15% on V2) and 41% on O (11% on O4 and 11% on O3). Under 40 cm⁻¹ the fit can be off by tens of cm⁻¹, and can hide a weak instability. A mode can be low because its atoms are heavy, so these shares needn't show which atom is held most loosely.", "At 600 K its phonons are strongly damped. Heat then also shifts their frequencies, which is left out, and can change the value by a third or more.", "A separate calculation of its harmonic spectrum, by frozen waves, found no imaginary mode at its own wavevectors.", "The remaining notes are on the crystal's structure and ground state.", "Another structure of this formula, one from the Materials Project in space group P-1, lies 47 meV per atom below the crystal."]}, "run_times": {"this_property": ["Drawing of randomly displaced supercells: 3 s on 4 vCPUs (AMD EPYC).", "r²SCAN+U single point, 44 runs (spin-polarised): from 54 s (90 atoms, 2×2×2 k-mesh) to 6.8 min (150 atoms, 8 k-points) on 16 vCPUs (AMD EPYC), summing to 2.2 h.", "r²SCAN+U single point, 7 runs (spin-polarised): from 2.3 min (90 atoms, 6 k-points) to 24 min (150 atoms, 6 k-points) on 16 vCPUs (AMD EPYC), summing to 91 min.", "r²SCAN+U single point (150 atoms, 2×2×2 k-mesh, spin-polarised): 7.2 min on 32 vCPUs (AMD EPYC).", "PBEsol+U single point, 2 runs (30 atoms, 24 k-points, spin-polarised): 30 to 41 s each on 4 vCPUs (AMD EPYC).", "PBEsol+U single point (30 atoms, 96 k-points, spin-polarised): 41 s on 16 vCPUs (AMD EPYC).", "PBEsol+U search for the lowest filling of the orbitals (30 atoms, 8 k-points, spin-polarised, light settings): 17 s on 4 vCPUs (AMD EPYC).", "PBEsol+U relaxation (30 atoms, 48 k-points, spin-polarised, 6 steps): 49 s on 16 vCPUs (AMD EPYC).", "PBEsol+U single point with band energies, 2 runs (30 atoms, 96 k-points, spin-polarised): 44 s (bands at 20 k-points) and 98 s (bands at 124 k-points) on 16 vCPUs (AMD EPYC).", "PBEsol+U DFPT permittivity and Born charges with their ground state (30 atoms, 96 k-points, further k-points of its own for the field's response, spin-polarised): 4.6 min on 16 vCPUs (AMD EPYC).", "phono3py and FourPhonon, phonon Boltzmann transport with three-phonon scattering and randomly sampled four-phonon processes, after a fit of force constants to given forces (15 atoms, 650 three-phonon q-points): 6.2 min on 16 vCPUs (AMD EPYC).", "Together these used 68 vCPU-hours."]}}